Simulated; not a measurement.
{"series": "Cu(111) | about 3 O atoms per nm² | another conductor", "what_changes": "that conductor, and with it the match of the lattices", "about": "These values are gathered from the members' own records, and the series may have further members that aren't given here. A pair of members is compared in the methods that have both. The methods disagree on it if two put it in opposite orders, each by more than any stated margin, and it's otherwise too close to tell if one is within that margin. Signs are counted likewise. A percentage is null where the mean size is within the margin. Agreement between methods doesn't show that they're right.", "quantities": [{"quantity": "the specific resistance at 300 K, in fΩ m²", "methods_and_checks": [{"for": ["Cu(111)", "Mo(110)", "Ru(0001)", "W(110)"], "about": "Landauer transmission at zero bias between perfect leads, by plane-wave DFT, with every method on one structure. The value is 1/G − (1/G₁ + 1/G₂)/2, where G₁ and G₂ are the ballistic conductances of the two leads alone. A join with foreign atoms is in the lowest form that was found with the conductors' faces free to rearrange, and not as a process would leave it. Leads of one conductor are aligned or twinned, so their clean join has no ordinary grain boundary and little or no resistance, whereas two conductors' has its own. Its values can differ twofold between nearly tied forms, or between repeats. This method missed its lab check. On sharp joins of 27 pairs of elemental metals, the main method differed from the resistances measured in cold, mostly sputtered multilayers by a factor of 1.8 on average, with 16 too high, and several off by over threefold. A magnet counted by a quarter of the sum of its two spins' resistances. Without the 4 pairs that mix most in those samples the mean factor was 1.6. Where two pairs' measurements differ by over 75%, it ordered them rightly 83% of the time. Through a layer of h-BN it was many orders of magnitude under the one measurement, whose transferred sheet may not have been in clean contact. We found no usable measurement for a conducting liner, a residue or a compound's join."}, {"for": ["Co(0001)"], "about": "Landauer transmission at zero bias between perfect leads, by plane-wave DFT, with every method on one structure. The value is 1/G − (1/G₁ + 1/G₂)/2, where G₁ and G₂ are the ballistic conductances of the two leads alone. In a magnet each spin's resistance is found alone, and the two are combined in parallel. A join with foreign atoms is in the lowest form that was found with the conductors' faces free to rearrange, and not as a process would leave it. Leads of one conductor are aligned or twinned, so their clean join has no ordinary grain boundary and little or no resistance, whereas two conductors' has its own. Its values can differ twofold between nearly tied forms, or between repeats. This method missed its lab check. On sharp joins of 27 pairs of elemental metals, the main method differed from the resistances measured in cold, mostly sputtered multilayers by a factor of 1.8 on average, with 16 too high, and several off by over threefold. A magnet counted by a quarter of the sum of its two spins' resistances. Without the 4 pairs that mix most in those samples the mean factor was 1.6. Where two pairs' measurements differ by over 75%, it ordered them rightly 83% of the time. Through a layer of h-BN it was many orders of magnitude under the one measurement, whose transferred sheet may not have been in clean contact. We found no usable measurement for a conducting liner, a residue or a compound's join."}], "members": [{"member": "Cu(111)", "note": "It has 3.0 per nm². From the bottom up, the repeat's layers of atoms around the O are 12 Cu / 12 Cu / 1 O / 11 Cu / 1 O / 12 Cu / 12 Cu, with 2.1, 1.2, 0.9, 0.7, 1.4 and 2.1 Å between their mean heights. The plane there that the fewest bonds between the leads' atoms cross has 87% as many as in the lower crystal, counting a bond as fading from 2.6 to 2.91 Å. Other forms, in r²SCAN: 0.321 (0.00 J/m² higher) and 0.407 (0.01 J/m² higher).", "r²SCAN": 0.345, "PBEsol": 0.337, "LAK": 0.352}, {"member": "Co(0001)"}, {"member": "Mo(110)", "note": "It has 2.6 per nm². 11:14 cells of Mo:Cu, with their closest rows 4° apart and strains of up to 1.7%. From the bottom up, the repeat's layers of atoms around the O are 11 Mo / 10 Mo + 2 O / 14 Cu, with 2.2 and 2.3 Å between their mean heights. The plane there that the fewest bonds between the leads' atoms cross has 93% as many as in the lower crystal, counting a bond as fading from 2.77 to 3.09 Å. Other forms, in r²SCAN: 1.14 (0.07 J/m² higher) and 1.07 (0.07 J/m² higher).", "r²SCAN": 1.19, "PBEsol": 1.15, "LAK": 1.27}, {"member": "Ru(0001)", "note": "It has 2.7 per nm². 13:12 cells of Cu:Ru, with their closest rows 16° apart and strains of up to 1.4%. From the bottom up, the repeat's layers of atoms around the O are 13 Cu / 13 Cu / 1 O / 11 Cu / 1 O / 12 Ru / 12 Ru, with 2.1, 1.1, 1.1, 1.0, 1.2 and 2.1 Å between their mean heights. The plane there that the fewest bonds between the leads' atoms cross has 71% as many as in the lower crystal, counting a bond as fading from 2.72 to 3.04 Å. Other forms, in r²SCAN: 0.959 (0.02 J/m² higher) and 0.849 (0.03 J/m² higher).", "r²SCAN": 0.961, "PBEsol": 0.957, "LAK": 0.965}, {"member": "W(110)", "note": "It has 3.0 per nm². 14:18 cells of W:Cu, with their closest rows 6° apart and strains of up to 1.3%. From the bottom up, the repeat's layers of atoms around the O are 14 W / 14 W / 3 O / 13 Cu / 18 Cu, with 2.2, 1.2, 0.9 and 2.0 Å between their mean heights. The plane there that the fewest bonds between the leads' atoms cross has 107% as many as in the lower crystal, counting a bond as fading from 2.82 to 3.15 Å. Other forms, in r²SCAN: 1.75 (0.01 J/m² higher) and 1.73 (0.02 J/m² higher).", "r²SCAN": 1.73, "PBEsol": 1.59, "LAK": 1.99, "PBEsol+SOC": 1.82}]}, {"quantity": "the least work of separation that was found, with the foreign atoms free to take either face, in J/m²", "methods_and_checks": ["Plane-wave DFT, at 0 K, with the other methods as single points. A join with foreign atoms is in the lowest form that was found with the conductors' faces free to rearrange, and not as a process would leave it. Leads of one conductor are aligned or twinned, so their clean join has no ordinary grain boundary and little or no resistance, whereas two conductors' has its own. Its values can differ twofold between nearly tied forms, or between repeats. The work of separation is the least that was found for a cut at the join, with the foreign atoms free to take any place on either face, so a fast crack may need more. The leads' atoms only relax after each such move, though that can rebuild a face. None comes from or goes to the bulk on parting, so the faces keep any vacancies of the join. Works of adhesion missed our lab check, on 12 similar pairs, nearly all with Cu. Clean cells at 0 K differed from the measurements, most of which were made hot, by 99% of their size on average (10 too high)."], "members": [{"member": "Cu(111)", "note": "It has 3.0 per nm². From the bottom up, the repeat's layers of atoms around the O are 12 Cu / 12 Cu / 1 O / 11 Cu / 1 O / 12 Cu / 12 Cu, with 2.1, 1.2, 0.9, 0.7, 1.4 and 2.1 Å between their mean heights. The plane there that the fewest bonds between the leads' atoms cross has 87% as many as in the lower crystal, counting a bond as fading from 2.6 to 2.91 Å.", "r²SCAN": 2.54, "PBEsol": 2.65, "RPBE": 1.66}, {"member": "Co(0001)"}, {"member": "Mo(110)", "note": "It has 2.6 per nm². 11:14 cells of Mo:Cu, with their closest rows 4° apart and strains of up to 1.7%. From the bottom up, the repeat's layers of atoms around the O are 11 Mo / 10 Mo + 2 O / 14 Cu, with 2.2 and 2.3 Å between their mean heights. The plane there that the fewest bonds between the leads' atoms cross has 93% as many as in the lower crystal, counting a bond as fading from 2.77 to 3.09 Å. On parting, 1 Cu + 1 Mo of the leads moved by over 1 Å (up to 2.8), and the work includes whatever that rebuilding gains.", "r²SCAN": 2.79, "PBEsol": 3.03, "RPBE": 2.07}, {"member": "Ru(0001)", "note": "It has 2.7 per nm². 13:12 cells of Cu:Ru, with their closest rows 16° apart and strains of up to 1.4%. From the bottom up, the repeat's layers of atoms around the O are 13 Cu / 13 Cu / 1 O / 11 Cu / 1 O / 12 Ru / 12 Ru, with 2.1, 1.1, 1.1, 1.0, 1.2 and 2.1 Å between their mean heights. The plane there that the fewest bonds between the leads' atoms cross has 71% as many as in the lower crystal, counting a bond as fading from 2.72 to 3.04 Å.", "r²SCAN": 2.53, "PBEsol": 2.65, "RPBE": 1.69}, {"member": "W(110)", "note": "It has 3.0 per nm². 14:18 cells of W:Cu, with their closest rows 6° apart and strains of up to 1.3%. From the bottom up, the repeat's layers of atoms around the O are 14 W / 14 W / 3 O / 13 Cu / 18 Cu, with 2.2, 1.2, 0.9 and 2.0 Å between their mean heights. The plane there that the fewest bonds between the leads' atoms cross has 107% as many as in the lower crystal, counting a bond as fading from 2.82 to 3.15 Å.", "r²SCAN": 2.67, "PBEsol": 2.76, "RPBE": 1.84}]}]}